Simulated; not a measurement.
{"formula": "HfRh6In5", "space_group": "Cmmm", "property": "optical response and colour of a metal", "method": {"name": "r²SCAN", "program": "dft", "known_error": "In our tests on 21 metals, its reflectance near 633 nm missed the measured one by 4 percentage points in the median, but by 19 to 28 in copper, TiN and AuAl₂, and in an earlier test by 38 in VN."}, "notes": ["The spectrum is that of independent particles, without local fields or spin–orbit coupling. The free electrons' damping isn't calculated, but taken as 0.1 eV. The transitions between bands are smeared by 0.1 eV, and their lifetimes, which would smooth peaks and dips, are left out.", "A reflectance is a flat surface's at normal incidence, and the colour is that of its mirror reflection in daylight. They and ε are means over polarisations. The film is free-standing and has that mean ε, and the sunlight is AM1.5G. The sphere is far smaller than the wavelength, and a value for a range is a mean over photon energy.", "The lowest plasmon is taken as the first energy at which ε₁ rises through zero with an ε₂ under 2, or under 5 if that zero is sharp. The strongest peak of energy loss can lie far higher. Over 8 eV ε₁ often grazes zero, so the plasmon can be many eV wide, and another zero could have counted. Its energy hasn't been tested against measurement."], "structure": {"cell": {"a": 4.407, "b": 13.236, "c": 6.799}, "sites": [["Hf", "2a", 0, 0, 0], ["Rh", "4l", 0, 0.5, 0.2464], ["Rh", "8n", 0, 0.1657, 0.2484], ["In", "2d", 0, 0, 0.5], ["In", "4i", 0, 0.3334, 0], ["In", "4j", 0, 0.3345, 0.5]], "relaxed_in": "r²SCAN", "starting_structure": "a calculated one from the Alexandria database"}, "values": {"unscreened_plasma_energy_of_free_electrons_eV": 3.88, "least_unscreened_plasma_energy_over_polarisations_eV": 3.06, "polarisation_of_plasmon_and_onset": "along c", "lowest_plasmon_eV": 12.42, "interband_onset_eV": null, "reflectance_percent": {"450 nm": 50, "550 nm": 49, "633 nm": 48, "650 nm": 48}, "permittivity_at_633_nm": {"ε1": 5.3, "ε2": 18}, "interband_ε2": {"0.5 eV": 33, "0.75 eV": 22, "1 eV": 27, "1.25 eV": 23, "1.5 eV": 18, "2 eV": 17, "3 eV": 12, "5 eV": 10}, "colour_CIELAB": {"L*": 75, "a*": -1, "b*": -1, "C*": 1}, "sunlight_absorbed_by_an_opaque_piece_percent": 47, "daylight_through_a_10_nm_film_percent": 25, "width_of_hyperbolic_range_eV": 0.0, "absorption_of_a_small_sphere_in_water_um2_per_um3": {"400 to 700 nm": 15, "700 to 1350 nm": 5.8}, "mean_interband_ε2_from_800_to_2500_nm": 24}, "ground_state": {"method": "r²SCAN", "program": "dft", "energy_above_hull_meV_per_atom": 0, "magnetic_order": "none"}, "notes_on_the_results": {"notes": ["The free electrons' plasma energy is 3.88 eV (3.2 along a, 3.1 along b and 5.1 along c). The plasmon is given for light polarised along c, where the crystal conducts best. That polarisation's ε₁ first rises through zero at 1.85 eV, but with an ε₂ of 16 that is too damped to count as a plasmon. The lowest zero that is sharp, or has little loss, is the plasmon at 12.42 eV.", "For light polarised along c, the ε₂ of the transitions between bands is already over 1 at 0.3 eV, the lowest energy that is looked at, so no onset is given. A clear window, in which it stays under 1 just above the plasmon, is looked for only where the plasmon lies under 5 eV.", "At 633 nm, depending on the polarisation, it reflects 46% along a, 49% along b and 50% along c, a contrast of 3 points by the unrounded values.", "The absorption of a small sphere of it in water has no strong, clear peak between 0.5 and 5 eV, but rises to 44 μm² per μm³ by 5 eV. The sphere's plasmon needs ε₁ near −3.5 and a small ε₂.", "From 0.59 eV to 1.84 eV, ε₁ is negative for one polarisation and positive for another, and that is the widest of several such stretches. But to count as hyperbolic it has to be larger in size than ε₂ in both, and no such range is 0.05 eV wide. Within that stretch it comes nearest at 0.82 eV, where ε is −1.5 + 30i along a, 14 + 19i along b and −18 + 25i along c."]}, "run_times": {"this_property": ["r²SCAN single point with independent-particle optics (12 atoms, 320 k-points, 80-point k-mesh for the optics, 193 bands, k·p interpolation between the k-points): 2.0 min on 4 vCPUs (AMD EPYC)."]}}